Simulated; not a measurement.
{"formula": "ScZr2NiCu2In3", "space_group": "Amm2", "property": "magnetic ground state among collinear orders", "method": {"name": "r²SCAN", "program": "dft", "known_error": "On metals with no moment on V to Ni or in an f shell in our tests, it told rightly whether a magnet has a net moment or is an antiferromagnet in 4 of 7, gave moments to 7 of 18 that have no magnetic order, and made weak magnets' moments several times too large. Its competing phases and elements may have used any of our builds. Put on one zero, their energies agreed within 0.13 meV per atom in nine of ten, but about one magnetic run in fifty ended in another state."}, "notes": ["The moments are spins alone, and a site's is that within a sphere whose radius is about 0.4 of its atom's shortest bond."], "caution": "Some of these results are doubtful; see the notes after them.", "structure": {"cell": {"a": 3.57, "b": 12.537, "c": 7.284}, "sites": [["Sc", "2a", 0, 0, 0], ["Zr", "4d", 0, 0.199, 0.4038], ["Ni", "2a", 0, 0, 0.5973], ["Cu", "4e", 0.5, 0.1665, 0.1005], ["In", "2b", 0.5, 0, 0.3371], ["In", "4e", 0.5, 0.1311, 0.7329]], "relaxed_in": "r²SCAN", "starting_structure": "a calculated one from the Open Quantum Materials Database"}, "values": {"magnetic_order": "ferromagnetic", "kind_of_order_is_decided_in_this_method": false, "net_moment_μB_per_formula_unit": 0.4, "magnetisation_T": 0.029, "site_moments_μB": {"Zr": 0.09}, "spin_polarisation_at_fermi_level_percent": -22, "list_of_orders": [{"order": "parallel spins", "energy_meV_per_magnetic_atom": -2.9}, {"order": "no moments", "energy_meV_per_magnetic_atom": 0}]}, "ground_state": {"method": "r²SCAN", "program": "dft", "energy_above_hull_meV_per_atom": 20}, "notes_on_the_results": {"notes": ["By their coarse meshes of k-points, the list's energies can be several meV off.", "The polarisation is averaged over about 0.1 eV, and is negative since it favours the minority spin.", "The magnetic order is undecided, since the lowest states are too close to rank with confidence. One of them has no moments, and the values are for another. DFT often gives a metal weak moments that the real one lacks, so this one's may not be real.", "No state is clearly lower than this one, of those found from eight collinear starts. The list's distances and energies, per Zr, are from rougher runs with fewer k-points, on the structure relaxed from parallel spins. With the full k-points, and relaxed only where that promised a gain, the best other state lies 2.0 meV per Zr higher. One rougher run, whose opposed spins are slight within the atomic spheres, ended 1.1 meV per Zr above parallel spins, and isn't counted among the other states."]}}